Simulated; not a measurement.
{"formula": "CaAl12O19", "space_group": "P6_3/mmc", "property": "infrared spectrum", "method": {"name": "r²SCAN, from the harmonic vibrations at Γ and the Born charges", "program": "dft", "known_error": "In our tests of r²SCAN on 200 measured infrared and Raman lines of 41 crystals, half of the frequencies were within 1.6% and nine in ten within 7%, soft ones worst, but no intensity was compared with a measurement."}, "notes": ["By symmetry, the optical modes are 11A1g + 14E1g + 17E2g, seen in Raman spectra alone; 13A2u + 17E1u, seen in infrared spectra alone; and 3A1u + 4A2g + 13B1g + 4B1u + 3B2g + 12B2u + 15E2u, seen in neither.", "The lines are at their harmonic, transverse frequencies, and a negative one is imaginary. Stability away from Γ wasn't calculated. Only some are described one by one, mostly the strongest. Intensities are areas, averaged over directions and for a mole of the formula as it's written. A relative one has the largest as 100, and is null where symmetry forbids the line. Brackets give the direction of the field that is absorbed. Only the main shares of the kinetic energy are given. A line with no motion named may still stretch bonds.", "The remaining notes are on the crystal's structure and ground state.", "The gap in r²SCAN is typically 20 to 30% too narrow, by our tests."], "caution": "Some of these results are doubtful; see the notes after them.", "structure": {"cell": {"a": 5.562, "c": 21.818}, "sites": [["Ca", "2c", "1/3", "2/3", 0.25], ["Al", "2a", 0, 0, 0], ["Al", "2b", 0, 0, 0.25], ["Al", "4f", "1/3", "2/3", 0.5283], ["Al", "4f", "1/3", "2/3", 0.6912], ["Al", "12k", 0.1683, 0.3366, 0.1095], ["O", "4e", 0, 0, 0.1502], ["O", "4f", "1/3", "2/3", 0.0546], ["O", "6h", 0.8184, 0.6368, 0.25], ["O", "12k", 0.155, 0.31, 0.5523], ["O", "12k", 0.4966, 0.9932, 0.1494]], "relaxed_in": "r²SCAN", "starting_structure": "a calculated one from the Materials Project"}, "values": {"infrared_active_lines": 30, "strongest_line_cm-1": null, "as_calculated_for_the_unstable_structure": {"strongest_line_cm-1": 598, "its_intensity_km_per_mol": 4822, "total_intensity_km_per_mol": 25154, "highest_polar_longitudinal_frequency_cm-1": 926, "lines": [{"frequency_cm-1": -88, "symmetry": "A2u (∥ c)", "relative_intensity": 10, "raman_active": false, "kinetic_energy": "Al 79%"}, {"frequency_cm-1": -63, "symmetry": "B1g", "relative_intensity": null, "raman_active": false, "kinetic_energy": "Al 61%, Ca 33%"}, {"frequency_cm-1": 370, "symmetry": "E1u (⊥ c)", "relative_intensity": 27, "raman_active": false, "kinetic_energy": "O 72%, Al 28%"}, {"frequency_cm-1": 392, "symmetry": "E1u (⊥ c)", "relative_intensity": 33, "raman_active": false, "kinetic_energy": "Al 62%, O 38%"}, {"frequency_cm-1": 446, "symmetry": "A2u (∥ c)", "relative_intensity": 72, "raman_active": false, "kinetic_energy": "Al 56%, O 44%"}, {"frequency_cm-1": 598, "symmetry": "E1u (⊥ c)", "relative_intensity": 100, "raman_active": false, "kinetic_energy": "O 55%, Al 45%", "motion": "stretches Al–O"}, {"frequency_cm-1": 699, "symmetry": "E1u (⊥ c)", "relative_intensity": 54, "raman_active": false, "kinetic_energy": "O 75%, Al 25%", "motion": "stretches Al–O"}, {"frequency_cm-1": 758, "symmetry": "A2u (∥ c)", "relative_intensity": 27, "raman_active": false, "kinetic_energy": "O 68%, Al 31%", "motion": "stretches Al–O"}, {"frequency_cm-1": 788, "symmetry": "E1u (⊥ c)", "relative_intensity": 29, "raman_active": false, "kinetic_energy": "O 61%, Al 39%", "motion": "stretches Al–O"}, {"frequency_cm-1": 891, "symmetry": "B2u", "relative_intensity": null, "raman_active": false, "kinetic_energy": "O 58%, Al 42%", "motion": "stretches Al–O"}], "all_absorbing_lines_cm-1": [-88, 86, 143, 188, 235, 288, 324, 334, 349, 370, 392, 446, 456, 465, 468, 502, 533, 556, 586, 598, 617, 678, 694, 699, 703, 740, 758, 784, 788, 847], "their_relative_intensities": [10, 13, 21, 0, 0, 7, 1, 10, 9, 27, 33, 72, 5, 4, 21, 17, 13, 3, 11, 100, 20, 0, 10, 54, 0, 4, 27, 0, 29, 0]}}, "ground_state": {"method": "r²SCAN", "program": "dft", "energy_above_hull_meV_per_atom": 2, "magnetic_order": "none"}, "notes_on_the_results": {"notes": ["No line or strength counts as a value, since the structure is unstable.", "The Born charges, as means over directions and each element's atoms, are 2.59 for Ca, 2.90 for Al and −1.97 for O.", "An imaginary frequency means that in r²SCAN the crystal would distort along that vibration. Moving the atoms along the vibration at 88i cm⁻¹ would lower the space group to P6_3mc."]}, "run_times": {"this_property": ["r²SCAN DFPT Γ-point phonons, permittivity and Born charges with their ground state (64 atoms, 32 k-points, 32-point k-mesh for the field's response in a reduced basis): 4.7 min on one H100 GPU."]}}